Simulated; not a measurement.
{"formula": "Sr8Ag2In", "space_group": "C2/m", "property": "relaxed structure and formation energy", "method": {"name": "r²SCAN", "program": "dft", "known_error": "On alloys and other crystals with few anions or none in our tests, it missed measured formation enthalpies by 0.05 eV per atom and volumes by 1.5% on average. Its competing phases and elements may have used any of our builds. Put on one zero, their energies agreed within 0.13 meV per atom in nine of ten, but about one magnetic run in fifty ended in another state."}, "notes": ["A learned potential took the relaxation's first steps, and DFT finished it. No distortion of lower symmetry was looked for, except any that an order of spins or orbitals brings, so the crystal may be unstable against one.", "The hull is built from a list of measured and predicted phases of these elements, in the same method. Most of those were relaxed by a learned potential and then loosely by DFT, which in a few left the potential's cell as it was.", "In our tests the cohesive energies of 22 transition metals missed by 0.4 eV per atom on average, and a compound carries its elements' errors in proportion.", "The states at the Fermi level are averaged over about 0.1 eV.", "A label such as Sr1 counts that element's sites, in the structure's order.", "The formation energy is relative to fcc Sr (ferromagnetic in r²SCAN, unlike the real metal; the moments lower that metal by about 8 meV per Sr atom), fcc Ag and tetragonal In.", "Our list of phases has no other structure of this formula, so none was compared."], "structure": {"cell": {"a": 10.147, "b": 14.892, "c": 6.224, "beta": 104.66}, "sites": [["Sr", "4g", 0, 0.2378, 0], ["Sr", "4i", 0.3692, 0, 0.1884], ["Sr", "8j", 0.1944, 0.129, 0.5873], ["Ag", "4h", 0, 0.3155, 0.5], ["In", "2a", 0, 0, 0]], "relaxed_in": "r²SCAN", "before_relaxation": {"source": "a calculated one from the Alexandria database", "space_group": "Cm", "cell": {"a": 10.116, "b": 14.971, "c": 6.29, "beta": 105.37}, "sites": [["Sr", "2a", 0, 0, 0], ["Sr", "2a", 0.2586, 0, 0.6256], ["Sr", "4b", 0.1288, 0.2639, 0.8123], ["Sr", "4b", 0.3254, 0.3718, 0.3981], ["Sr", "4b", 0.4325, 0.1283, 0.2256], ["Ag", "4b", 0.1291, 0.1854, 0.3126], ["In", "2a", 0.6293, 0, 0.8227]]}}, "values": {"formation_energy_eV_per_atom": -0.152, "energy_above_hull_meV_per_atom": 85, "cohesive_energy_eV_per_atom": 2.2, "band_gap_eV": 0.0, "states_at_fermi_level_per_eV_per_atom": 0.69, "unenhanced_sommerfeld_coefficient_mJ_per_K2_per_mol_of_atoms": 1.62, "density_g_per_cm3": 3.77, "volume_Å3_per_atom": 41.36, "magnetic_order": "none", "dimensions_of_bonding": 3, "is_polar": false, "nearest_neighbours_Å": {"Sr–Ag": 3.32, "Sr–In": 3.54}, "neighbours": {"Sr1": "2 Ag at 3.32 Å, 1 In at 3.54 Å and 8 Sr at 3.96 to 4.38 Å", "Sr2": "2 Ag at 3.43 Å, 1 In at 3.63 Å and 8 Sr at 3.90 to 4.38 Å", "Sr3": "2 Ag at 3.37 and 3.38 Å (107° apart), 8 Sr at 3.82 to 4.18 Å and 2 In at 4.09 and 4.16 Å", "Ag": "8 Sr at 3.32 to 3.43 Å [square antiprism]", "In": "12 Sr (4 at 3.54 to 3.63 and 8 at 4.09 to 4.16 Å) [cuboctahedron]"}, "lowest_mixture_of_other_formulas": [{"formula": "Sr5Ag2In", "space_group": "I4/mcm", "share_of_atoms": 0.727, "formation_energy_eV_per_atom": -0.326, "structure_is_from": "Alexandria"}, {"formula": "Sr", "share_of_atoms": 0.273}], "energy_above_that_mixture_meV_per_atom": 85}, "notes_on_the_results": {"notes": ["The crystal's relaxation began in space group Cm with 11 atoms in the primitive cell, and ended within 0.03 Å of the higher symmetry of space group C2/m.", "No moments survive from a start with parallel spins."]}, "run_times": {"relaxation_and_ground_state": ["The learned potential PET-MAD, first guess at the structure, which DFT may not use (11 atoms): 18 s on 4 vCPUs (AMD EPYC).", "r²SCAN single point, 2 runs (11 atoms): 31 s (80 k-points, light settings) and 1.8 min (24 k-points, spin-polarised) on 4 vCPUs (Intel Xeon).", "r²SCAN single point (11 atoms, 80 k-points, spin-polarised, light settings): 67 s on 16 vCPUs (AMD EPYC).", "r²SCAN relaxation, 2 runs (11 atoms): 23 s (200 k-points, 3 steps) and 29 s (96 k-points, 6 steps) on 16 vCPUs (AMD EPYC).", "r²SCAN single point with band energies (11 atoms, 120 k-points, bands at 174 k-points): 24 s on 16 vCPUs (Intel Xeon).", "Together these used 49 vCPU-minutes."]}}